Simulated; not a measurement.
{"formula": "BiBO3", "space_group": "P2_1/c", "property": "point defect", "of": {"defect": "V on Bi's site"}, "method": {"name": "r²SCAN supercell at one k-point, searched from several starting structures in PBEsol, corrected for its size, and set against HSE06's band edges", "program": "VASP 6.6.1, with our DFT code for the band edges and the permittivity, and pydefect 0.10.1 for the correction", "known_error": "Twenty-nine levels of Ti to Cu, nearly all in tetrahedral semiconductors, were 0.2 eV from measured ones on average, but both in gaps of over 3.5 eV were 0.8 too high; formation energies were 0.5 eV off for Schottky and Frenkel pairs, nearly all in halides, and a like calculation of neutral oxygen vacancies was 0.8 eV off."}, "notes": ["Charges from +2 to −4 were calculated, in a supercell of 80 atoms whose images lie 10.1 Å apart. There, at one mean-value k-point, away from Γ, VASP relaxed 42 defect structures with PBEsol, and then, with r²SCAN, the best at each charge that the defect held. A relaxation stops, often at its first step in the second functional, once it is predicted to gain under 4 meV more in the first or 8 meV in the second, and that gain is counted. One that runs out of steps may have up to 50 meV left. The size correction (after Kumagai and Oba) uses a static permittivity of 12 to 24 by axis.", "The band edges are HSE06's, by our DFT code, 4.4 eV apart. Aligned by the mean electrostatic potential, HSE06's valence-band top lies 0.51 eV below r²SCAN's, and its conduction-band bottom 0.25 eV above r²SCAN's, whose gap is 3.67 eV with the supercell's settings. These values leave out spin–orbit coupling, which narrows the ground state's gap by 0.46 eV. Unless it is said below, a deep level stays put while those edges move, so its depth changes by that edge's shift.", "Only the nearest neighbours are listed, so longer bonds may be left out.", "The remaining notes are on the crystal's structure and ground state.", "With spin–orbit coupling a gap in r²SCAN is usually too narrow, so it needn't be nearer the real one than the gap without."], "caution": "Some of these results are doubtful; see the notes after them.", "values": {"stable_charges": null, "transition_levels": null, "formation_energy_with_fermi_level_at_valence_band_top_eV": null, "formation_energy_with_fermi_level_in_mid_gap_eV": null}, "structure": {"cell": {"a": 6.616, "b": 5.052, "c": 8.321, "beta": 109.25}, "sites": [["Bi", "4e", 0.2414, 0.2395, 0.1237], ["B", "4e", 0.2895, 0.7472, 0.8878], ["O", "4e", 0.1651, 0.6229, 0.4663], ["O", "4e", 0.2614, 0.0223, 0.363], ["O", "4e", 0.4296, 0.615, 0.3281]], "relaxed_in": "r²SCAN", "starting_structure": "a measured one from the Crystallography Open Database"}, "ground_state": {"method": "r²SCAN", "program": "our DFT code", "energy_above_hull_meV_per_atom": 0, "magnetic_order": "none"}, "notes_on_the_results": {"notes": ["The defect's levels aren't settled, since at a charge of −4 the whole cell rearranged. Started from the same rearrangement, the perfect supercell gains nothing that matters in PBEsol, so the rearrangement is the defect's own, and reaches too far for this cell.", "The study goes on without counting those runs of the defect, so none of the numbers below is settled. That leaves no calculated state at a charge of −4, though one there may be stable. It may lie far lower, so any formation energy below may be far too high, and any charge beyond those that were calculated is a guess. As the Fermi level rises through the gap, the defect's charge goes from +2 to +1, then 0, then −1, then −3. (+2/+1) lies 0.95 eV above the valence-band top and 3.48 eV below the conduction-band bottom. (+1/0) lies 1.71 eV above the valence-band top and 2.72 eV below the conduction-band bottom. (0/−1) lies 2.78 eV above the valence-band top and 1.65 eV below the conduction-band bottom. (−1/−3) lies 3.63 eV above the valence-band top and 0.80 eV below the conduction-band bottom. It takes more than one electron at once (negative U), and there the charge −2 lies 0.17 eV higher.", "At a charge of +2, it has 5 O at 1.76 to 2.23 Å, where Bi had 6 O at 2.17 to 2.61 Å (of which 1 O is now 3.02 Å away), and lies 0.5 Å off the site, and 2 O atoms have moved 1.3 to 1.4 Å towards the defect's site. At a charge of +1, with one unpaired electron and 88% of the atoms' spin on one V, it has 6 O at 1.79 to 2.71 Å, where Bi had 6 O at 2.17 to 2.61 Å, and lies 0.4 Å off the site, and 2 O atoms have moved 1.0 Å towards the defect's site. At a charge of 0, with two unpaired electrons and 95% of the atoms' spin on one V, it has 6 O at 1.96 to 2.57 Å, where Bi had 6 O at 2.17 to 2.61 Å. At a charge of −1, with three unpaired electrons and 96% of the atoms' spin on one V, it has 6 O at 2.09 to 2.49 Å, where Bi had 6 O at 2.17 to 2.61 Å. At a charge of −3, with three unpaired electrons and 96% of the atoms' spin on one V, it has 6 O at 2.09 to 2.41 Å, where Bi had 6 O at 2.17 to 2.61 Å, and 3 O atoms have moved 0.6 to 0.7 Å off their sites.", "Formation energy, not settled: 2.05 eV with the Fermi level in mid-gap (−0.60 eV at the valence-band top and −1.20 eV at the conduction-band bottom), under the conditions of growth that favour the defect most, with chemical potentials, counted from the elements at 0 K, of −3.91 eV for V and 0.00 eV for Bi, in equilibrium with elemental Bi, solid Bi₄O₃(BO₃)₂ from the Materials Project, solid Bi₃B₅O₁₂ from the Materials Project and solid Bi₆V₃O₁₆ from the Materials Project. Where the energy is below zero, the defect would form until it had moved the Fermi level.", "At a charge of +1 the defect can capture an electron from the conduction-band bottom, which frees 2.72 eV. Its luminescence isn't settled, since its levels aren't, so these numbers are only for information. The atoms then move, by 7.7 amu^½ Å in mass-weighted distance, and give 1.19 eV to phonons, so the emission peaks at 1.53 eV. Of that relaxation, 0.33 eV is the correction for the cell's size, mostly for the ions' polarisation beyond it. The motion and its forces are only those within the cell. By the forces that set off that motion, the phonons' mean energy is 89 meV, and so the Huang–Rhys factor is 13. That makes the band 0.77 eV wide at half its height in the cold, and 0.79 eV at 300 K. The two states' parabolas cross 0.49 eV up, which is the classical barrier to capture without light. Any error in HSE06's gap passes into these energies.", "At a charge of +2, −3 and −4 at least one starting structure didn't settle, or rearranged the whole cell, and is left out. Where V has a partly filled d or f shell, its levels are less sure, since r²SCAN misplaces such a shell.", "These further numbers aren't settled. A state at a charge of −4 isn't counted, since the whole cell rearranged. If it is counted, then by r²SCAN's own states, at +2, +1, 0, −1, −2, −3 and −4, (−3/−4) lies 0.66 eV below the conduction-band bottom.", "The remaining notes are on the crystal's structure and ground state.", "Without spin–orbit coupling, a wide gap in r²SCAN of an oxide of Bi is typically within about 10% of the measured edge of absorption."]}, "run_times": {"this_property": ["Our DFT code, r²SCAN single point, 2 runs (20 atoms): 7 s (36 k-points) and 19 s (150 k-points) on 4 vCPUs.", "Our DFT code, HSE06 single point with band energies (20 atoms, 24 k-points, bands at 3 k-points): 1.8 min on 16 vCPUs (Intel Xeon).", "Our DFT code, r²SCAN single point with band energies (20 atoms, 72 k-points, bands at 4 k-points): 21 s on 4 vCPUs (AMD EPYC).", "Our DFT code, r²SCAN DFPT Γ-point phonons, permittivity and Born charges with their ground state (20 atoms, 36 k-points, further k-points of its own for the field's response): 41 s on 16 vCPUs (AMD EPYC).", "pydefect, finite-size charge corrections, 45 runs: 1 to 3 s each on 4 vCPUs, summing to 97 s.", "Its runs, timed or not, include those on the perfect crystal, and any on an element, but not those behind its hull of competing phases."]}}